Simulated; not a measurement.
{"defect": "a vacancy of O", "place": "7.8 Å from the electrode's outer plane at interface 1, in the amorphous HfO₂", "stack": "amorphous HfO₂ between TiN(001) electrodes with 5.2 more O per nm²", "series": ["A vacancy of O, in a stack of amorphous HfO₂ between TiN(001) electrodes with 5.2 more O per nm², by its depth"], "model": "The clean cell has 301 atoms and an area of 116 Å², with sides of 10.8 and 10.8 Å. It repeats the electrode and the oxide with no vacuum, so it's a shorted capacitor with two interfaces, whose outer planes of metal are 20.0 Å apart. The electrode is 5 atomic planes of rock-salt TiN(001). It has r²SCAN's lattice. The oxide has 6 O atoms beyond its formula for each interface. So thin a glass lies partly in layers along the electrodes. In r²SCAN this glass's bands lie about 0.3 eV higher in its middle than near its faces, which a charged defect feels, and which the given edges average out. The learned potential PET-MAD melted the oxide and cooled it over 19 ps to its bulk's density, with springs that kept the electrode whole and the layers from mixing. r²SCAN took the lowest of 3 such stacks, tried 14 local disturbances on it (none of the last round lowered it by over 0.06 eV), and relaxed its atoms and period. It is one model, and a real interface has many structures. A barrier comes from a straight line through the oxide's inner potentials, extended towards the metal, though in a glass they can bend. ", "method": "Plane-wave PAW DFT, with waves that fade out about a cutoff of 510 eV and end at 561, a shifted 2×2×1 k-mesh and 0.2 eV of Gaussian smearing, extrapolated to none. The meta-GGA r²SCAN and the screened hybrid HSE06 each relaxed all the atoms, and the meta-GGA LAK is a single point on r²SCAN's structures. Each functional's last run had a search for lower electronic states, and a free spin unless a note says otherwise. A hybrid gives the oxide the widest gap of these, and is the least suited to the metal. The learned potential PET-MAD relaxed 11 starts at this site. r²SCAN relaxed 2 of the resulting forms and the unrelaxed site, and then the lowest with its ions moved as for a higher and a lower charge. HSE06 began from r²SCAN's lowest, from any near rival of another charge, from the unrelaxed site, and with those moves if a level lay near the Fermi level. Before r²SCAN's lowest form was chosen, another learned potential relaxed 64 distortions of the best so far, which gave no new form to try. The lattice is the clean stack's. Every formation energy includes r²SCAN's step to a 4×4×1 mesh, which is +0.12 eV. The oxide's band edges are its bulk's in the same functional, lined up by the potential at its inner atoms. A glass's lie in the tails of its bands. The cell is neutral, so any charge on the defect comes from the electrodes, whose Fermi level sets it. Every value is for this cell's 8.6 × 10¹³ defects per cm², with no correction to a lone defect. Inside the oxide that density favours smaller charges, lowers a positive defect's levels and raises a negative one's. No value has vibrations or temperature.", "known_errors": "Against 10 measured barriers for electrons, in stacks with stoichiometric interfaces, HSE06 was 1.34 eV off on average (42% of their size), mostly too low. That failed our check, as it did no better between like cases than predicting no change. Against 8 measured barriers for electrons, in stacks with oxidised interfaces, HSE06 was 0.80 eV off on average (25% of their size), mostly too low. That failed our check, as it did no better between like cases than predicting no change. A defect's shift of the barrier had the measured sign in 9 of 9 cases in HSE06, as a median over sites, though 7 of those medians were under 0.1 eV. No formation energy or size of a shift was checked. Where this model's barriers differ from a real gate's, a defect inside the oxide can take another charge there, and its energy differs by about its charge times that. In r²SCAN, doubling the cell's area (at one k-point) lowered the formation energies of charged defects inside the oxide by 0.07 to 0.21 eV in HfO₂ (four cases, averaging 3.5% of their mean size) and by 0.4 to 0.5 eV in SiO₂ (three, 23%). It moved two in amorphous Al₂O₃ by −0.1 and +0.7 eV, the second of which had rebuilt the small cell's glass, and two at an interface by up to 0.06 eV. A harder search, from other random starts, agreed within 0.02 eV in 22 of 23 sampled cases, and lowered one O vacancy in a glass by 1.4 eV (23%). Both used only PET-MAD. Further starts from another learned potential lowered 5 of 50 cases by over 0.1 eV, by a median of 0.4 eV (19%) and up to 4.8, and the method says whether this case had those. No search annealed, so a lower form can still be missed, above all in a glass.", "notes": ["In every relaxation with HSE06 and r²SCAN the vacancy hopped or its surroundings rebonded, so those values are of what it became. The place, bonds and peaks given are the first site's, and it may now lie several Å from there.", "In r²SCAN O243, O148 and O242 have moved in a chain, so in effect one O has left its site, 8.7 Å from the electrode's outer plane at interface 2, in the amorphous HfO₂, for a place 6.5 Å away and 7.8 Å from the electrode's outer plane at interface 1, in the amorphous HfO₂. So the values are of the defect together with that rearrangement.", "In HSE06 and r²SCAN the bonding also changed over 5 Å from the defect (6 bonds), which is particular to this model, and the bands' shifts include that dipole. Atoms there moved by up to 1.4 Å, so in another cell the energy could differ by half an eV or more.", "By a continuum model that is good to about a factor of two, with a charge of +2 its periodic copies raise the formation energy by roughly 0.2 eV, against a lone defect's between the same electrodes."], "conventions": "A formation energy exchanges atoms with O₂ molecules. Edges and peaks count from the Fermi level, and the near atoms' places from the defect, with z rising through the oxide from interface 1 to 2. The barrier runs from the Fermi level to the oxide's conduction edge, and HSE06's is for its own relaxed stack. The bands' shift fades towards a far electrode because the two are shorted. A peak is one in the density of Kohn–Sham states on the oxide's atoms near the defect, between −5 and +2.8 eV, and isn't a charge transition level. An orbital of both spins that lay wholly on those atoms would count as two states. The defect's charge state counts from the clean site, and is inferred from the count of electrons, the spin and the electrode's gain of Bader electrons, where those agree. Other charge states are given if they were found within 0.7 eV in r²SCAN, or 0.35 in HSE06. The electrode's gain is a tenth to four fifths of the charge, since the oxide's polarisation offsets part of it, and its outer layer can take part. The energy of moving this site's O atom elsewhere is the vacancy's formation energy plus that of the O in its new place, in a separate cell with r²SCAN's structure, so the two don't interact. A negative scavenging energy means that the electrode's interior would take it. An O that is added at the interface often takes another's site and pushes that one along it or into the oxide, so its energy depends on this model's structure.", "the_site_in_the_clean_stack_in_r²SCAN": [{"atom": "O257", "bonds_angstrom": ["Hf 2.11", "Hf 2.15", "Hf 2.24", "Hf 2.30"], "bader_charge": -1.37}], "formation_energy_eV": {"HSE06": 1.92, "r²SCAN": 2.04}, "inferred_charge_state": {"HSE06": "+2", "LAK": "+2", "r²SCAN": "+2"}, "scavenging_energies_eV": {"on an inner site of the electrode's N, which is pushed towards the interface or into it": {"HSE06": 2.59, "LAK": 2.6, "r²SCAN": 2.52}}, "moving_its_O_to_the_nearer_interface_eV": {"HSE06": 0.37, "LAK": 0.18, "r²SCAN": 0.2}, "agreement_of_the_functionals": {"formation_energy": "the same sign in all, with a spread of 0.12 eV, or 6% of its mean size"}, "relaxed_structure": {"HSE06": {"bonds_angstrom": {"Hf245": {"O234": 2.02, "O246": 2.05, "O242": 2.13, "O198": 2.13, "O172": 2.3}, "Hf238": {"O170": 2.02, "O136": 2.13, "O242": 2.13, "O219": 2.17, "O167": 2.21, "O198": 2.23, "O158": 2.24}, "Hf267": {"O197": 1.97, "O148": 2.03, "O244": 2.09, "O290": 2.12, "O190": 2.19, "O242": 2.22}, "Hf157": {"O252": 2.04, "O244": 2.05, "O219": 2.12, "O145": 2.18, "O246": 2.19, "O293": 2.2, "O242": 2.35}}, "distances_across_the_vacancy_angstrom": {"Hf245–Hf157": {"now": 3.4, "clean": 3.34}, "Hf245–Hf238": {"now": 3.44, "clean": 3.43}, "Hf238–Hf157": {"now": 3.52, "clean": 3.53}, "Hf267–Hf157": {"now": 3.54, "clean": 3.58}, "Hf245–Hf267": {"now": 3.74, "clean": 3.74}, "Hf238–Hf267": {"now": 3.81, "clean": 3.83}}, "new_bonds_between_host_atoms_angstrom": {"Hf144–O148": 2.2, "O148–Hf267": 2.03, "Hf157–O242": 2.35, "O166–Hf168": 2.8, "Hf168–O259": 2.28, "O183–Hf273": 2.32, "Hf238–O242": 2.13, "Hf240–O243": 2.25, "O242–Hf245": 2.13, "O243–Hf278": 2.01}, "broken_bonds_angstrom": {"Hf137–O243": 4.42, "Hf144–O242": 3.74, "O148–Hf278": 4.06, "Hf161–O247": 3.42, "Hf168–O243": 3.92, "Hf195–O242": 4.79, "Hf203–O243": 4.33, "O217–Hf256": 3.06, "Hf240–O242": 4.29, "Hf273–O289": 3.19}, "largest_move_of_a_host_atom_angstrom": {"within 5 Å": 2.75, "beyond": 1.44}, "near_atoms_angstrom": {"O242": [0.01, -0.06, 0.01], "Hf245": [-1.71, 0.03, 1.27], "Hf267": [1.33, 1.71, -0.15], "Hf238": [0.79, -2.04, 0.15], "Hf157": [-1.06, -0.04, -2.07], "O244": [-0.06, 1.71, -1.72], "O219": [0.15, -1.77, -1.9], "O198": [-0.91, -1.92, 1.58], "O148": [1.02, 1.62, 1.86], "O246": [-2.59, -0.35, -0.54], "O158": [1.99, -1.05, 1.77], "O197": [0.49, -0.68], "O234": [-1.64, 2.05, 1.45], "O172": [-0.61, 0.23, 3.27], "O170": [-2.14, -0.5], "O136": [-0.56, -3.61, -0.33], "Hf144": [1.45, 0.18, 3.46], "O252": [0.03, 0.03, -3.8], "O290": [1.16, 3.69, -0.87], "O145": [-1.6, -2.83], "O151": [-2.85, -0.64, 2.84], "O190": [3.14, 2.65, 0.67], "O167": [1.59, -3.66, 1.42], "O293": [-2.47, 0.9, -3.47]}}, "r²SCAN": {"bonds_angstrom": {"Hf245": {"O234": 2.02, "O151": 2.05, "O246": 2.05, "O242": 2.13, "O198": 2.14, "O172": 2.3}, "Hf238": {"O170": 2.02, "O136": 2.13, "O242": 2.14, "O219": 2.17, "O167": 2.21, "O198": 2.23, "O158": 2.23}, "Hf267": {"O197": 1.97, "O148": 2.02, "O244": 2.09, "O290": 2.13, "O190": 2.18, "O242": 2.21}, "Hf157": {"O244": 2.05, "O219": 2.12, "O246": 2.18, "O293": 2.18, "O145": 2.19, "O242": 2.32}}, "distances_across_the_vacancy_angstrom": {"Hf245–Hf157": {"now": 3.38, "clean": 3.32}, "Hf245–Hf238": {"now": 3.45, "clean": 3.44}, "Hf238–Hf157": {"now": 3.51, "clean": 3.53}, "Hf267–Hf157": {"now": 3.51, "clean": 3.56}, "Hf245–Hf267": {"now": 3.75, "clean": 3.75}, "Hf238–Hf267": {"now": 3.79, "clean": 3.83}}, "new_bonds_between_host_atoms_angstrom": {"Hf144–O148": 2.2, "O148–Hf267": 2.02, "Hf157–O242": 2.32, "O166–Hf168": 2.69, "Hf168–O259": 2.28, "O183–Hf273": 2.28, "Hf238–O242": 2.14, "Hf240–O243": 2.24, "O242–Hf245": 2.13, "O243–Hf278": 2.0}, "broken_bonds_angstrom": {"Hf137–O243": 4.39, "Hf144–O242": 3.74, "O148–Hf278": 4.05, "Hf161–O247": 3.42, "Hf168–O243": 3.95, "Hf195–O242": 4.81, "Hf203–O243": 4.31, "O217–Hf256": 3.07, "Hf240–O242": 4.29, "Hf273–O289": 3.21}, "largest_move_of_a_host_atom_angstrom": {"within 5 Å": 2.75, "beyond": 1.42}}}, "electrons": {"HSE06": {"oxide_edges_nearest_the_defect_in_the_clean_stack_eV": {"conduction": 2.77}, "those_edges_as_the_layer_of_defects_shifts_them_eV": {"valence": -3.25, "conduction": 2.3}, "peaks_that_it_adds_in_that_gap": "none found", "bader_electrons_gained_by_the_electrode": 0.64, "bader_charges": {"Hf245": 2.76, "Hf238": 2.77, "Hf267": 2.75, "Hf157": 2.76}, "their_changes_from_the_clean_stack": {"Hf245": 0.0, "Hf238": 0.0, "Hf267": 0.0, "Hf157": 0.0}, "spin_on_the_near_atoms_muB": 0.0, "shift_of_the_oxide's_bands_eV_by_distance_from_that_interface": {"4 Å": -0.27, "7 Å": -0.44, "11 Å": -0.59, "13 Å": -0.55, "16 Å": -0.45}}, "LAK": {"oxide_edges_nearest_the_defect_in_the_clean_stack_eV": {"conduction": 2.52}, "those_edges_as_the_layer_of_defects_shifts_them_eV": {"valence": -2.51, "conduction": 2.08}, "peaks_that_it_adds_in_that_gap": "none found", "bader_electrons_gained_by_the_electrode": 0.64, "bader_charges": {"Hf245": 2.76, "Hf267": 2.75, "Hf157": 2.77}, "their_changes_from_the_clean_stack": {"Hf245": 0.0, "Hf238": 0.0, "Hf267": 0.0, "Hf157": 0.0}, "spin_on_the_near_atoms_muB": 0.0, "shift_of_the_oxide's_bands_eV_by_distance_from_that_interface": {"4 Å": -0.24, "7 Å": -0.42, "11 Å": -0.54, "13 Å": -0.51, "16 Å": -0.41}}, "r²SCAN": {"oxide_edges_nearest_the_defect_in_the_clean_stack_eV": {"conduction": 2.46}, "those_edges_as_the_layer_of_defects_shifts_them_eV": {"valence": -2.41, "conduction": 2.03}, "peaks_that_it_adds_in_that_gap": "none found", "bader_electrons_gained_by_the_electrode": 0.63, "bader_charges": {"Hf245": 2.71, "Hf238": 2.73, "Hf157": 2.72}, "their_changes_from_the_clean_stack": {"Hf245": 0.0, "Hf238": 0.0, "Hf267": 0.0, "Hf157": 0.0}, "spin_on_the_near_atoms_muB": 0.0, "shift_of_the_oxide's_bands_eV_by_distance_from_that_interface": {"4 Å": -0.22, "7 Å": -0.41, "11 Å": -0.53, "13 Å": -0.5, "16 Å": -0.39}}}, "run_times": ["search of the defect's forms with the learned potential PET-MAD, 5 runs (300 to 302 atoms): 137 to 512 s each on 16 vCPUs (AMD EPYC, Intel Xeon).", "relaxation with r²SCAN, 22 runs (300 to 302 atoms): 154 to 1,269 s each on 16 vCPUs (AMD EPYC, Intel Xeon).", "single point with r²SCAN, 12 runs (300 to 302 atoms): 286 to 1,299 s each on 32 vCPUs (AMD EPYC).", "relaxation with r²SCAN, 5 runs (300 atoms): 724 to 2,636 s each on 32 vCPUs (AMD EPYC, Intel Xeon).", "relaxations with a learned potential, and not DFT, 5 runs (300 to 302 atoms): 12 to 18 s each on one shared H100.", "single point with HSE06, 6 runs (300 to 302 atoms): 197 to 475 s each on one H200.", "relaxation with HSE06, 2 runs (301 atoms): 49 to 87 s each on one H200.", "relaxation with HSE06, 2 runs (300 atoms): 69 to 265 s each on one H100.", "single point with LAK, 6 runs (300 to 302 atoms): 704 to 1,753 s each on 32 vCPUs (AMD EPYC, Intel Xeon).", "survey of an interstitial's places with the learned potential PET-MAD, 2 runs (302 atoms): 104 to 164 s each on 16 vCPUs (Intel Xeon).", "single point with PBEsol, 5 runs (300 to 302 atoms): 631 to 1,056 s each on 32 vCPUs (AMD EPYC).", "single point with HSE06 (302 atoms): 306 s on one H100."]}